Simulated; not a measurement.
{"series": "Core levels after adsorption of RuCp2 on the close-packed faces of bare metals", "what_changes": "the metal", "about": "These values are gathered from the members' own records, and the series may have further members that aren't given here. A pair of members is compared in the methods that have both. The methods disagree on it if two put it in opposite orders, each by more than any stated margin, and it's otherwise too close to tell if one is within that margin. Signs are counted likewise. A percentage is null where the mean size is within the margin. Agreement between methods doesn't show that they're right.", "quantities": [{"quantity": "Ru 3d5/2 binding energy from the Fermi level, in eV", "methods_and_checks": ["Plane-wave PAW DFT in VASP 6.6.1, as the difference of total energies with and without a core hole, corrected on a surface for the hole's periodic images. Each functional takes the same structure, which r²SCAN+rVV10 in our DFT code relaxed, mostly from a learned potential's proposal. Each element's binding energies are tied to one measured line, so the functionals' agreement on their size shows little, and it's their changes between members that test them. The runs have a frozen core, and on our test molecules r²SCAN's 2p shifts of Al, Si, P and S were on average 6 to 7% larger than all-electron PySCF's, by up to 0.6 eV, and some metals' were off by as large a share or more. A small shift whose initial- and final-state parts nearly cancel can be off by a larger one. A member with unlike atoms of an element gives the sort that its note names. Unless the quantity names an element, that atom can be of another element from one member to the next, as the one that binds comes first. Outside metals each face has its own zero, its vacuum level, so a change of binding energy between faces includes that of their potentials, and spectra wouldn't show it as it stands. Members can differ in their site and coverage, and their own records have the known errors."], "members": [{"member": "bare Co(0001)", "note": "3d5/2 of Ru in RuCp2, bonded to 6 C, and to 4 Co of the surface; its own record has a doubt; its sort is unchecked against measurements", "r²SCAN": 279.66, "RPBE": 279.66, "PBEsol": 279.66}, {"member": "bare Mo(110)", "note": "3d5/2 of Ru in RuCp2, bonded to 6 C, and to 4 Mo of the surface; its own record has a doubt; its sort is unchecked against measurements", "r²SCAN": 279.77, "RPBE": 279.76, "PBEsol": 279.75}, {"member": "bare Ru(0001)", "note": "3d5/2 of Ru in RuCp2, bonded to H and 6 C, and to 3 Ru of the surface; its own record has a doubt; its sort is unchecked against measurements", "r²SCAN": 279.91, "RPBE": 279.88, "PBEsol": 279.88}, {"member": "bare Rh(111)", "note": "3d5/2 of Ru in RuCp2, bonded to 6 C, and to 4 Rh of the surface; its own record has a doubt; its sort is unchecked against measurements", "r²SCAN": 279.76, "RPBE": 279.75, "PBEsol": 279.75}, {"member": "bare W(110)", "note": "3d5/2 of Ru in RuCp2, bonded to 6 C, and to 4 W of the surface; its own record has a doubt; its sort is unchecked against measurements", "r²SCAN": 279.81, "RPBE": 279.8, "PBEsol": 279.79}, {"member": "bare Ir(111)", "note": "3d5/2 of Ru in RuCp2, bonded to 6 C, and to 4 Ir of the surface; its own record has a doubt; its sort is unchecked against measurements", "r²SCAN": 279.94, "RPBE": 279.9, "PBEsol": 279.88}], "agreement": {"margin": 0.1, "all methods": {"on_each_member's_sign": {"agree": 6, "disagree": 0}, "on_each_pair's_order": {"agree": 7, "disagree": 0, "too_close_to_tell": 8}}, "RPBE against r²SCAN": {"on_each_member's_sign": {"agree": 6, "disagree": 0}, "on_each_pair's_order": {"agree": 7, "disagree": 0, "too_close_to_tell": 8}, "mean_difference": -0.0167, "mean_absolute_difference_as_percent_of_the_mean_size": 0.0, "mean_absolute_difference_in_changes_between_members_as_percent_of_their_mean_size": 13.8}, "PBEsol against r²SCAN": {"on_each_member's_sign": {"agree": 6, "disagree": 0}, "on_each_pair's_order": {"agree": 7, "disagree": 0, "too_close_to_tell": 8}, "mean_difference": -0.0233, "mean_absolute_difference_as_percent_of_the_mean_size": 0.0, "mean_absolute_difference_in_changes_between_members_as_percent_of_their_mean_size": 19.0}}}, {"quantity": "shift from free RuCp2's Ru bonded to 10 C, in eV", "methods_and_checks": ["Plane-wave PAW DFT in VASP 6.6.1, as the difference of total energies with and without a core hole, corrected on a surface for the hole's periodic images. Each functional takes the same structure, which r²SCAN+rVV10 in our DFT code relaxed, mostly from a learned potential's proposal. Each element's binding energies are tied to one measured line, so the functionals' agreement on their size shows little, and it's their changes between members that test them. The runs have a frozen core, and on our test molecules r²SCAN's 2p shifts of Al, Si, P and S were on average 6 to 7% larger than all-electron PySCF's, by up to 0.6 eV, and some metals' were off by as large a share or more. A small shift whose initial- and final-state parts nearly cancel can be off by a larger one. A member with unlike atoms of an element gives the sort that its note names. Unless the quantity names an element, that atom can be of another element from one member to the next, as the one that binds comes first. Outside metals each face has its own zero, its vacuum level, so a change of binding energy between faces includes that of their potentials, and spectra wouldn't show it as it stands. Members can differ in their site and coverage, and their own records have the known errors."], "members": [{"member": "bare Co(0001)", "note": "3d5/2 of Ru in RuCp2, bonded to 6 C, and to 4 Co of the surface; counted from free RuCp2's Ru bonded to 10 C; its own record has a doubt; its sort is unchecked against measurements", "r²SCAN": -1.1, "RPBE": -1.22, "PBEsol": -0.95}, {"member": "bare Mo(110)", "note": "3d5/2 of Ru in RuCp2, bonded to 6 C, and to 4 Mo of the surface; counted from free RuCp2's Ru bonded to 10 C; its own record has a doubt; its sort is unchecked against measurements", "r²SCAN": -1.37, "RPBE": -1.45, "PBEsol": -1.22}, {"member": "bare Ru(0001)", "note": "3d5/2 of Ru in RuCp2, bonded to H and 6 C, and to 3 Ru of the surface; counted from free RuCp2's Ru bonded to 10 C; its own record has a doubt; its sort is unchecked against measurements", "r²SCAN": -0.81, "RPBE": -0.91, "PBEsol": -0.66}, {"member": "bare Rh(111)", "note": "3d5/2 of Ru in RuCp2, bonded to 6 C, and to 4 Rh of the surface; counted from free RuCp2's Ru bonded to 10 C; its own record has a doubt; its sort is unchecked against measurements", "r²SCAN": -0.88, "RPBE": -0.94, "PBEsol": -0.68}, {"member": "bare W(110)", "note": "3d5/2 of Ru in RuCp2, bonded to 6 C, and to 4 W of the surface; counted from free RuCp2's Ru bonded to 10 C; its own record has a doubt; its sort is unchecked against measurements", "r²SCAN": -1.04, "RPBE": -1.17, "PBEsol": -1.01}, {"member": "bare Ir(111)", "note": "3d5/2 of Ru in RuCp2, bonded to 6 C, and to 4 Ir of the surface; counted from free RuCp2's Ru bonded to 10 C; its own record has a doubt; its sort is unchecked against measurements", "r²SCAN": -0.27, "RPBE": -0.41, "PBEsol": -0.19}], "agreement": {"margin": 0.1, "all methods": {"on_each_member's_sign": {"agree": 6, "disagree": 0}, "on_each_pair's_order": {"agree": 13, "disagree": 0, "too_close_to_tell": 2}}, "RPBE against r²SCAN": {"on_each_member's_sign": {"agree": 6, "disagree": 0}, "on_each_pair's_order": {"agree": 13, "disagree": 0, "too_close_to_tell": 2}, "mean_difference": -0.105, "mean_absolute_difference_as_percent_of_the_mean_size": 11.5, "mean_absolute_difference_in_changes_between_members_as_percent_of_their_mean_size": 8.7}, "PBEsol against r²SCAN": {"on_each_member's_sign": {"agree": 6, "disagree": 0}, "on_each_pair's_order": {"agree": 13, "disagree": 0, "too_close_to_tell": 2}, "mean_difference": 0.127, "mean_absolute_difference_as_percent_of_the_mean_size": 13.9, "mean_absolute_difference_in_changes_between_members_as_percent_of_their_mean_size": 16.2}}}, {"quantity": "C 1s binding energy from the Fermi level, in eV", "methods_and_checks": ["Plane-wave PAW DFT in VASP 6.6.1, as the difference of total energies with and without a core hole, corrected on a surface for the hole's periodic images. Each functional takes the same structure, which r²SCAN+rVV10 in our DFT code relaxed, mostly from a learned potential's proposal. Each element's binding energies are tied to one measured line, so the functionals' agreement on their size shows little, and it's their changes between members that test them. The runs have a frozen core, and on our test molecules r²SCAN's 2p shifts of Al, Si, P and S were on average 6 to 7% larger than all-electron PySCF's, by up to 0.6 eV, and some metals' were off by as large a share or more. A small shift whose initial- and final-state parts nearly cancel can be off by a larger one. A member with unlike atoms of an element gives the sort that its note names. Unless the quantity names an element, that atom can be of another element from one member to the next, as the one that binds comes first. Outside metals each face has its own zero, its vacuum level, so a change of binding energy between faces includes that of their potentials, and spectra wouldn't show it as it stands. Members can differ in their site and coverage, and their own records have the known errors."], "members": [{"member": "bare Co(0001)", "note": "1s of C in RuCp2, bonded to H and 2 C, and to Co of the surface; its own record has a doubt; its sort is unchecked against measurements", "r²SCAN": 283.84, "RPBE": 283.87, "PBEsol": 283.98}, {"member": "bare Mo(110)", "note": "1s of C in RuCp2, bonded to H and 2 C, and to 2 Mo of the surface; its own record has a doubt; its sort is unchecked against measurements", "r²SCAN": 284.11, "RPBE": 284.18, "PBEsol": 284.31}, {"member": "bare Ru(0001)", "note": "1s of C in RuCp2, bonded to H, 2 C and Ru, and to Ru of the surface; its own record has a doubt; its sort is unchecked against measurements", "r²SCAN": 284.26, "RPBE": 284.31, "PBEsol": 284.44}, {"member": "bare Rh(111)", "note": "1s of C in RuCp2, bonded to H and 2 C, and to Rh of the surface; its own record has a doubt; its sort is unchecked against measurements", "r²SCAN": 283.68, "RPBE": 283.74, "PBEsol": 283.83}, {"member": "bare W(110)", "note": "1s of C in RuCp2, bonded to H and 2 C, and to 2 W of the surface; its own record has a doubt; its sort is unchecked against measurements", "r²SCAN": 284.4, "RPBE": 284.46, "PBEsol": 284.58}, {"member": "bare Ir(111)", "note": "1s of C in RuCp2, bonded to H and 2 C, and to Ir of the surface; the mean of 3 at 283.64 and 1 at 284.18 in r²SCAN; its own record has a doubt; its sort is unchecked against measurements", "r²SCAN": 283.77, "RPBE": 283.84, "PBEsol": 283.94}], "agreement": {"margin": 0.1, "all methods": {"on_each_member's_sign": {"agree": 6, "disagree": 0}, "on_each_pair's_order": {"agree": 13, "disagree": 0, "too_close_to_tell": 2}}, "RPBE against r²SCAN": {"on_each_member's_sign": {"agree": 6, "disagree": 0}, "on_each_pair's_order": {"agree": 13, "disagree": 0, "too_close_to_tell": 2}, "mean_difference": 0.0567, "mean_absolute_difference_as_percent_of_the_mean_size": 0.0, "mean_absolute_difference_in_changes_between_members_as_percent_of_their_mean_size": 4.9}, "PBEsol against r²SCAN": {"on_each_member's_sign": {"agree": 6, "disagree": 0}, "on_each_pair's_order": {"agree": 13, "disagree": 0, "too_close_to_tell": 2}, "mean_difference": 0.17, "mean_absolute_difference_as_percent_of_the_mean_size": 0.1, "mean_absolute_difference_in_changes_between_members_as_percent_of_their_mean_size": 7.5}}}, {"quantity": "shift from free RuCp2's C bonded to H, 2 C and Ru, in eV", "methods_and_checks": ["Plane-wave PAW DFT in VASP 6.6.1, as the difference of total energies with and without a core hole, corrected on a surface for the hole's periodic images. Each functional takes the same structure, which r²SCAN+rVV10 in our DFT code relaxed, mostly from a learned potential's proposal. Each element's binding energies are tied to one measured line, so the functionals' agreement on their size shows little, and it's their changes between members that test them. The runs have a frozen core, and on our test molecules r²SCAN's 2p shifts of Al, Si, P and S were on average 6 to 7% larger than all-electron PySCF's, by up to 0.6 eV, and some metals' were off by as large a share or more. A small shift whose initial- and final-state parts nearly cancel can be off by a larger one. A member with unlike atoms of an element gives the sort that its note names. Unless the quantity names an element, that atom can be of another element from one member to the next, as the one that binds comes first. Outside metals each face has its own zero, its vacuum level, so a change of binding energy between faces includes that of their potentials, and spectra wouldn't show it as it stands. Members can differ in their site and coverage, and their own records have the known errors."], "members": [{"member": "bare Co(0001)", "note": "1s of C in RuCp2, bonded to H and 2 C, and to Co of the surface; counted from free RuCp2's C bonded to H, 2 C and Ru; its own record has a doubt; its sort is unchecked against measurements", "r²SCAN": -1.23, "RPBE": -1.37, "PBEsol": -1.14}, {"member": "bare Mo(110)", "note": "1s of C in RuCp2, bonded to H and 2 C, and to 2 Mo of the surface; counted from free RuCp2's C bonded to H, 2 C and Ru; its own record has a doubt; its sort is unchecked against measurements", "r²SCAN": -1.34, "RPBE": -1.39, "PBEsol": -1.16}, {"member": "bare Ru(0001)", "note": "1s of C in RuCp2, bonded to H, 2 C and Ru, and to Ru of the surface; counted from free RuCp2's C bonded to H, 2 C and Ru; its own record has a doubt; its sort is unchecked against measurements", "r²SCAN": -0.78, "RPBE": -0.84, "PBEsol": -0.61}, {"member": "bare Rh(111)", "note": "1s of C in RuCp2, bonded to H and 2 C, and to Rh of the surface; counted from free RuCp2's C bonded to H, 2 C and Ru; its own record has a doubt; its sort is unchecked against measurements", "r²SCAN": -1.27, "RPBE": -1.31, "PBEsol": -1.1}, {"member": "bare W(110)", "note": "1s of C in RuCp2, bonded to H and 2 C, and to 2 W of the surface; counted from free RuCp2's C bonded to H, 2 C and Ru; its own record has a doubt; its sort is unchecked against measurements", "r²SCAN": -0.77, "RPBE": -0.88, "PBEsol": -0.72}, {"member": "bare Ir(111)", "note": "1s of C in RuCp2, bonded to H and 2 C, and to Ir of the surface; the mean of 3 at -0.89 and 1 at -0.34 in r²SCAN; counted from free RuCp2's C bonded to H, 2 C and Ru; its own record has a doubt; its sort is unchecked against measurements", "r²SCAN": -0.75, "RPBE": -0.82, "PBEsol": -0.63}], "agreement": {"margin": 0.1, "all methods": {"on_each_member's_sign": {"agree": 6, "disagree": 0}, "on_each_pair's_order": {"agree": 9, "disagree": 0, "too_close_to_tell": 6}}, "RPBE against r²SCAN": {"on_each_member's_sign": {"agree": 6, "disagree": 0}, "on_each_pair's_order": {"agree": 9, "disagree": 0, "too_close_to_tell": 6}, "mean_difference": -0.0783, "mean_absolute_difference_as_percent_of_the_mean_size": 7.7, "mean_absolute_difference_in_changes_between_members_as_percent_of_their_mean_size": 14.1}, "PBEsol against r²SCAN": {"on_each_member's_sign": {"agree": 6, "disagree": 0}, "on_each_pair's_order": {"agree": 9, "disagree": 0, "too_close_to_tell": 6}, "mean_difference": 0.13, "mean_absolute_difference_as_percent_of_the_mean_size": 12.7, "mean_absolute_difference_in_changes_between_members_as_percent_of_their_mean_size": 19.2}}}, {"quantity": "shift from the substrate's own line, of a surface atom that the species has changed, in eV", "methods_and_checks": ["Plane-wave PAW DFT in VASP 6.6.1, as the difference of total energies with and without a core hole, corrected on a surface for the hole's periodic images. Each functional takes the same structure, which r²SCAN+rVV10 in our DFT code relaxed, mostly from a learned potential's proposal. Each element's binding energies are tied to one measured line, so the functionals' agreement on their size shows little, and it's their changes between members that test them. The runs have a frozen core, and on our test molecules r²SCAN's 2p shifts of Al, Si, P and S were on average 6 to 7% larger than all-electron PySCF's, by up to 0.6 eV, and some metals' were off by as large a share or more. A small shift whose initial- and final-state parts nearly cancel can be off by a larger one. A member with unlike atoms of an element gives the sort that its note names. Unless the quantity names an element, that atom can be of another element from one member to the next, as the one that binds comes first. Outside metals each face has its own zero, its vacuum level, so a change of binding energy between faces includes that of their potentials, and spectra wouldn't show it as it stands. Members can differ in their site and coverage, and their own records have the known errors."], "members": [{"member": "bare Co(0001)", "note": "2p3/2 of surface Co bonded to 9 Co, and to 2 C of the species; its own record has a doubt; its sort is unchecked against measurements", "r²SCAN": -0.14, "RPBE": -0.14, "PBEsol": -0.15}, {"member": "bare Mo(110)", "note": "3d5/2 of surface Mo bonded to 10 Mo, and to 3 C of the species; its own record has a doubt; its sort is unchecked against measurements", "r²SCAN": -0.2, "RPBE": -0.2, "PBEsol": -0.2}, {"member": "bare Ru(0001)", "note": "3d5/2 of surface Ru bonded to 9 Ru, and to C and Ru of the species; its own record has a doubt; its sort is unchecked against measurements", "r²SCAN": -0.16, "RPBE": -0.14, "PBEsol": -0.13}, {"member": "bare Rh(111)", "note": "3d5/2 of surface Rh bonded to 9 Rh, and to C of the species; its own record has a doubt; its sort is unchecked against measurements", "r²SCAN": -0.18, "RPBE": -0.19, "PBEsol": -0.2}, {"member": "bare W(110)", "note": "4f7/2 of surface W bonded to 10 W, and to 2 C of the species; its own record has a doubt; its sort is unchecked against measurements", "r²SCAN": -0.32, "RPBE": -0.3, "PBEsol": -0.3}, {"member": "bare Ir(111)", "note": "4f7/2 of surface Ir bonded to 9 Ir, and to C of the species; its own record has a doubt; its sort is unchecked against measurements", "r²SCAN": -0.31, "RPBE": -0.3, "PBEsol": -0.3}], "agreement": {"margin": 0.1, "all methods": {"on_each_member's_sign": {"agree": 6, "disagree": 0}, "on_each_pair's_order": {"agree": 4, "disagree": 0, "too_close_to_tell": 11}}, "RPBE against r²SCAN": {"on_each_member's_sign": {"agree": 6, "disagree": 0}, "on_each_pair's_order": {"agree": 6, "disagree": 0, "too_close_to_tell": 9}, "mean_difference": 0.00667, "mean_absolute_difference_as_percent_of_the_mean_size": 4.6, "mean_absolute_difference_in_changes_between_members_as_percent_of_their_mean_size": null}, "PBEsol against r²SCAN": {"on_each_member's_sign": {"agree": 6, "disagree": 0}, "on_each_pair's_order": {"agree": 4, "disagree": 0, "too_close_to_tell": 11}, "mean_difference": 0.005, "mean_absolute_difference_as_percent_of_the_mean_size": 6.9, "mean_absolute_difference_in_changes_between_members_as_percent_of_their_mean_size": null}}}]}